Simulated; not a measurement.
{"formula": "La3Rh3Ga", "space_group": "Cmcm", "property": "orbital make-up of the electronic states", "method": {"name": "r²SCAN, with Löwdin's projections of the states", "program": "our DFT code", "known_error": "In our tests on 61 crystals, our DFT code and VASP agreed within 0.05 eV on a centre and 1 point on a share nine times in ten, but another choice of orbitals often changes a share by 10 to 60% of itself, and typically moves a centre by 0.1 eV, or by 0.3 for an early metal's d and 0.7 for a metal's p."}, "notes": ["Our DFT code projects the states on free atoms' orbitals, made orthogonal by Löwdin's method, and our own script averages over energy, so counts and shares are approximate.", "A shell's centre is the mean energy of the middle 80% of its filled states, over all its element's atoms, and its marks are the means around their 10% and 90% points. Its count includes its share of the bonds, so a formally empty shell has one too.", "Energies are from the Fermi level, and states are counted down to −12 eV, or −17 for La 5d, Ga 4s and Ga 4p. A shell may have gaps between its marks, so its centre is a mean and needn't be a level. Weight in a distant band can pull a mark far out, and the centre too.", "Densities of states are of both spins, and are converged to about 5%, except beside narrow peaks and in dips. Those at the Fermi level are averaged over about 0.1 eV, so beside a steep edge they take in its tail.", "The rest of the states lies in shells that aren't named, such as most elements' outer s, or in no orbital, as between the atoms. Most metals' empty p shells aren't projected on, so their neighbours' counts and shares take in part of that weight.", "The d shell of La is wide enough to take in part of the neighbours' states, so its weight in the filled states and at the Fermi level can be too high.", "The f shell of La is empty in the free atom, so its count is mixed in from other states, and its weight in the filled states and at the Fermi level depends much on the projection."], "structure": {"cell": {"a": 4.154, "b": 11.058, "c": 13.818}, "sites": [["La", "4c", 0, 0.0277, 0.25], ["La", "8f", 0, 0.2974, 0.1069], ["Rh", "4c", 0, 0.7509, 0.25], ["Rh", "8f", 0, 0.4209, 0.5857], ["Ga", "4a", 0, 0, 0]], "relaxed_in": "r²SCAN", "starting_structure": "a calculated one from the Alexandria database"}, "values": {"filled_shells": {"La 5d": {"electrons_per_atom": 2.1, "centre_eV": -2.17, "lower_mark_eV": -4.4, "upper_mark_eV": -0.3}, "La 4f": {"electrons_per_atom": 0.2, "centre_eV": -1.94, "lower_mark_eV": -3.2, "upper_mark_eV": -0.3}, "Rh 4d": {"electrons_per_atom": 8.3, "centre_eV": -2.4, "lower_mark_eV": -3.5, "upper_mark_eV": -1.3}, "Ga 4s": {"electrons_per_atom": 1.2, "centre_eV": -6.87, "lower_mark_eV": -7.4, "upper_mark_eV": -2.9}, "Ga 4p": {"electrons_per_atom": 1.9, "centre_eV": -2.8, "lower_mark_eV": -4.1, "upper_mark_eV": -0.5}}, "states_at_the_fermi_level_per_eV_per_atom": 0.47, "mean_states_per_eV_per_atom_in_ranges_from_the_fermi_level": {"−1.5 to 0 eV": 0.64, "−0.3 to 0 eV": 0.68, "0 to 0.3 eV": 0.64, "0 to 1.5 eV": 0.83}, "shares_at_the_fermi_level_percent": {"La 5d": 45, "Rh 4d": 22, "Ga 4p": 12, "La 4f": 4, "Ga 4s": 1, "the rest": 15}, "states_at_the_fermi_level_per_eV_per_atom_of_its_element": {"La 5d": 0.5, "La 4f": 0.048, "Rh 4d": 0.24, "Ga 4s": 0.039, "Ga 4p": 0.39}}, "ground_state": {"method": "r²SCAN", "program": "our DFT code", "energy_above_hull_meV_per_atom": 39, "magnetic_order": "none"}, "notes_on_the_results": {"notes": ["Within 1.5 eV of the Fermi level the density of states, per eV and atom and averaged over about 0.1 eV, is highest (1.76) at the lower end of that range. Within 1.5 eV of the Fermi level it is lowest (0.34) at −1.05 eV."]}, "run_times": {"this_property": ["Our DFT code, r²SCAN single point with density of states (14 atoms, 243 k-points, 1,445-point k-mesh for the density of states): 76 s on 16 vCPUs (AMD EPYC)."]}}